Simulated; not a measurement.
{"formula": "Sb3PoO9", "space_group": "Cmcm", "property": "refractive index and optical absorption", "method": {"name": "r²SCAN by independent particles, moved to HSE06's gap, without excitons, local fields, phonons or spin–orbit coupling", "program": "dft", "known_error": "In our test on PbTe, whose gap spin–orbit coupling nearly closes, this method falsely made it a solar cell of 28% efficiency."}, "notes": ["In a magnet one shift for all transitions is crude, and those within an ion's own shell, which colour many such crystals, are missing. With Po, spin–orbit coupling could lower the edge by anything from almost nothing to about 1.2 eV, and no value from this spectrum is corrected for that. If p, d or f levels of Sb and Po form a band edge, spin–orbit coupling mixes them, which can brighten a weak or forbidden transition, though not one that parity forbids.", "Spin–orbit coupling, which is left out, may change the gap and this spectrum.", "The onsets share the error of HSE06's gap. We have no test on such magnets, and in our tests on 44 magnetic insulators of 3d metals HSE06 missed the measured gap by 0.7 eV on average.", "The remaining notes are on the crystal's structure and ground state.", "Nearly all the compounds of Po from which the hull is built are copies of like elements' compounds, so a missing competing phase is likelier than usual.", "The ground state's band edges weren't searched for again with spin–orbit coupling, so its gap with that may be too wide. The ground state's two gaps alone don't show whether spin–orbit coupling has inverted the bands.", "Without spin–orbit coupling, the gap in r²SCAN of a compound of Pb, Bi or Po can be far wider than the real one, as it is in PbTe and Bi₂Te₃.", "With spin–orbit coupling a gap in r²SCAN is usually too narrow, unless the bands are inverted, so it needn't be nearer the real one than the gap without.", "r²SCAN can choose the wrong magnetic order, or give one to a crystal that really has none."], "caution": "Some of these results are doubtful; see the notes after them.", "values": {"refractive_index_at_long_wavelengths": 2.16, "electronic_permittivity": 4.65, "refractive_index_at_589_nm": 2.75, "refractive_index_at_589_nm_by_polarisation": {"along a": 2.65, "along b": 2.6, "along c": 3.02}, "birefringence_at_long_wavelengths": 0.217, "birefringence_at_589_nm": 0.552, "abbe_number": null, "onset_of_direct_absorption_at_1_per_μm_eV": 1.92, "onset_above_band_gap_eV": 0.21, "onset_of_direct_absorption_at_10_per_μm_eV": 2.11, "direct_absorption_at_589_nm_per_μm": 9.0, "efficiency_of_an_ideal_solar_cell_0.5_μm_thick_by_direct_absorption_percent": 18.2}, "structure": {"cell": {"a": 6.497, "b": 8.89, "c": 11.759}, "sites": [["Sb", "4a", 0, 0, 0], ["Sb", "8f", 0, 0.3709, 0.0909], ["Po", "4c", 0, 0.7068, 0.25], ["O", "4c", 0, 0.4462, 0.25], ["O", "8f", 0, 0.1593, 0.1183], ["O", "8f", 0, 0.4, 0.5766], ["O", "16h", 0.1969, 0.1177, 0.595]], "relaxed_in": "r²SCAN", "starting_structure": "a guess, made by putting other elements into another crystal's structure, with its cell estimated from like compounds, by learned potentials and a fit to DFT's volumes"}, "ground_state": {"method": "r²SCAN", "program": "dft", "energy_above_hull_meV_per_atom": 49, "magnetic_order": "antiferromagnetic"}, "notes_on_the_results": {"notes": ["Spin–orbit coupling takes much of r²SCAN's gap, so this spectrum, which lacks it, may be far from the real one.", "Every transition is moved up by 0.67 eV, which makes the least direct gap 1.92 eV, as in HSE06. The band gap in HSE06 is 1.71 eV, and without phonons nothing is absorbed between the two.", "The transition across r²SCAN's least direct gap is weak: its Kane energy 2|p|²/m is 0.06 eV, as a mean over polarisations (0.01 along a, 0.15 along b and 0.00 along c). The first transition at that point whose mean Kane energy is 1 eV or more lies 3.03 eV higher.", "The polarisations' onsets lie close together: their spread, from where one reaches 1 per μm to where all do, is 0.02 eV.", "Up to 9 eV, the mean ε₂, smoothed by 0.1 eV, has peaks of 2.1 at 2.1 eV and 4.1 at 6.3 eV.", "Light of 589 nm lies above the direct gap, so the index there is the real part of a complex one, which we haven't tested and which can change fast with the wavelength. The mean index doesn't rise from 656 nm to 486, where it is 2.46 and 2.08, so it has no Abbe number.", "Sunlight (AM1.5G) offers 22.1 mA/cm² above the band gap of 1.71 eV, of which a film 500 nm thick on a mirror, with no reflection at its front, absorbs 14.1 by direct transitions. With only the radiative loss of a perfect absorber with that gap, a film's efficiency would be 18.2%.", "The order of its spins splits polarisations that the given structure makes alike, so the spread of the onsets is unsure, and the birefringence may owe something to that order.", "The remaining notes are on the crystal's structure and ground state.", "The crystal's relaxation moved far from the starting structure."]}, "run_times": {"this_property": ["HSE06 single point with band energies (52 atoms, 12 k-points, bands at 7 k-points, spin-polarised): 2.7 min on 32 vCPUs (Intel Xeon).", "r²SCAN single point with independent-particle optics, 2 runs (52 atoms, 72 k-points, spin-polarised): 6.5 min (1 k-point for the optics, 65 empty bands) and 3.0 h (148 empty bands, k·p interpolation between the k-points) on 16 vCPUs (Intel Xeon).", "Together these used 52 vCPU-hours."]}}